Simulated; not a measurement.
{"formula": "V2MoSe4S2", "space_group": "P3m1", "property": "a calculation that gave no result", "of": {"calculation": "a fit to the energies of spin orders", "settings": {"transition": "Curie"}}, "method": {"name": "a fit to the energies of spin orders, for the crystal as relaxed in r²SCAN+rVV10", "program": "The DFT code for the ground state"}, "notes": ["The remaining notes are on the crystal's structure and ground state.", "r²SCAN+rVV10 can choose the wrong magnetic order, or give one to a crystal that really has none."], "caution": "The crystal's structure or ground state is in some doubt; see the notes after the results.", "structure": {"cell": {"a": 3.269, "c": 19.658}, "sites": [["V", "1a", 0, 0, 0], ["V", "1b", "1/3", "2/3", 0.33], ["Mo", "1a", 0, 0, 0.6508], ["Se", "1a", 0, 0, 0.2486], ["Se", "1a", 0, 0, 0.4112], ["Se", "1b", "1/3", "2/3", 0.0814], ["Se", "1b", "1/3", "2/3", 0.9187], ["S", "1b", "1/3", "2/3", 0.5731], ["S", "1b", "1/3", "2/3", 0.7284]], "relaxed_in": "r²SCAN+rVV10", "starting_structure": "a calculated one from the Alexandria database"}, "ground_state": {"method": "r²SCAN+rVV10", "program": "dft", "energy_above_hull_meV_per_atom": 35, "magnetic_order": "ferrimagnetic", "kind_of_order_is_decided_in_this_method": false}, "notes_on_the_results": {"notes": ["The calculation in r²SCAN+rVV10 gave no ordering temperature. The couplings were to be fitted to the energies of collinear orders. 11 runs were made, in cells of up to 18 atoms, of which 4 are left out, for moments that changed their sizes or directions. The k-meshes have 56 to 144 points. That leaves too few to fix the couplings, so there are no values. Spins that turn over or change size with their order don't follow a Heisenberg model.", "The remaining notes are on the crystal's structure and ground state.", "The magnetic order is undecided, since the lowest states are too close to rank with confidence. Its opposed V moments are equal, as in an antiferromagnet, and it counts as ferrimagnetic only because no symmetry relates their sites.", "The gap depends on the order: in r²SCAN+rVV10 and on the same k-points, another state, with a net moment of 2.0 μB per formula unit, has a gap that is 0.07 eV narrower.", "Calculated moments can open a gap as narrow as this crystal's in one that is really a metal, as r²SCAN's do in TaSe₂, though a real gap may also be wider."]}, "run_times": {"this_calculation": ["r²SCAN+rVV10 single point, 2 runs (9 atoms, 144 k-points, spin-polarised): 18 to 19 s each on 4 vCPUs (AMD EPYC).", "r²SCAN+rVV10 single point, 11 runs (18 atoms, spin-polarised): from 12 s (81 k-points) to 58 s (75 k-points) on 16 vCPUs, summing to 4.6 min.", "Together these used 77 vCPU-minutes."]}}